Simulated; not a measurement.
{"material": "amorphous Mg₀.₈Si₀.₂O₀.₈₇N₀.₂₂ on GaN", "family": "amorphous insulators on GaN and silicon carbide", "design": {"channel": "GaN", "host": "Mg", "guest": "Si", "share": 0.2, "nitrogen": 0.2}, "what": "one cell of amorphous Mg₀.₈Si₀.₂O₀.₈₇N₀.₂₂", "formula": "Mg51N14O56Si13", "method": "Quenched from the melt with the learned potential PET-MAD, which also gave the vibrations, and relaxed with its cell in r²SCAN (our DFT code). The gap with vibrations is from one snapshot, so its difference from the gap at rest is noisy. A gap is at Γ. It passes over one filled level for every 20 anions, and up to as many empty ones that are spread over fewer than ten atoms. The optical permittivity is from r²SCAN in VASP.", "check_against_measurements": {"summary": "Barriers for holes were compared with 18 photoemission values from three groups, mostly of simple oxides on GaN. A change of insulator within one group's values was 0.63 eV off, against 1.03 eV for predicting no change, but among the metal oxides alone it was hardly better than predicting no change. Barriers for electrons failed the same check (1.6 eV off, no better than no change), and oxynitrides, the interface's own dipole and the other properties are unchecked.", "properties": {"barrier for holes": {"bar": "missed, with an error in a change of 0.63 eV, where 0.5 was allowed and predicting no change gives 1.03", "least_change_taken_as_resolved": "0.65 eV"}}, "failed": {"barrier for electrons": "an error in a change of 1.63 eV, against a bar of 0.50 and 1.60 for predicting no change"}}, "known_limit": "Against 12 measured cases on GaN and SiC, ten of this method's conduction edges were within about 0.8 eV, as often high as low. MgO's was about 3 eV too low, and that of an oxide of Al and Ti 1.5 eV too high. So a change in the barrier for electrons between insulators was no better than predicting none.", "caveats": ["By our own rule, a cell is partly crystallised if its cations' strongest Bragg peak is over half a perfect crystal's. Glassy ones have 0.15 to 0.4 of it, and some lie between.", "The hybrid's gaps of these glasses can miss those of real films by about 2 eV either way. Silica's is 9.9 eV against a measured 8.9 (Afanas'ev and Stesmans, 2000), and MgO's barriers on GaN are 2.3 eV for holes and 0.1 for electrons, against a measured 1.2 and 2.8 (Supardan and colleagues, 2019)."], "quench_ps": 14.1, "partly_crystallised": false, "density_g_cm3": 2.769, "optical_permittivity_zz": 2.984, "gap_ev": {"r2scan": 2.887, "hse06": 3.747, "dielectric_dependent_pbe0": 5.176, "dielectric_dependent_pbe0_with_vibrations": 4.886}, "cations": {"Mg": {"anions_around": 4.549, "median_bond_angstrom": 2.045}, "Si": {"anions_around": 4.0, "median_bond_angstrom": 1.654}}, "largest_force_left_ev_angstrom": 0.016, "structure_from_learned_potential": {"lattice_angstrom": [[11.727, 0.0, 0.0], [0.0, 11.727, 0.0], [0.0, 0.0, 11.727]], "sites_fractional": [["O", 0.5979, 0.1034, 0.6434], ["O", 0.3262, 0.7015, 0.8431], ["O", 0.9491, 0.1995, 0.2917], ["Mg", 0.2788, 0.8779, 0.6254], ["O", 0.6352, 0.8015, 0.604], ["Mg", 0.0167, 0.3413, 0.9291], ["Mg", 0.9303, 0.3755, 0.6323], ["Si", 0.6426, 0.0961, 0.154], ["Si", 0.1696, 0.0392, 0.7827], ["O", 0.1372, 0.7983, 0.9711], ["O", 0.7276, 0.1778, 0.4537], ["Mg", 0.8909, 0.6634, 0.4662], ["Mg", 0.5981, 0.913, 0.2829], ["O", 0.6085, 0.3631, 0.8682], ["Mg", 0.5242, 0.3512, 0.5034], ["Mg", 0.4905, 0.898, 0.536], ["O", 0.9565, 0.2913, 0.7682], ["Mg", 0.2924, 0.8462, 0.918], ["O", 0.5005, 0.6288, 0.1522], ["Mg", 0.4137, 0.1056, 0.3583], ["Mg", 0.8728, 0.2903, 0.1152], ["O", 0.717, 0.2203, 0.1373], ["O", 0.3265, 0.5066, 0.6836], ["O", 0.3061, 0.4261, 0.2015], ["O", 0.0836, 0.9715, 0.309], ["Mg", 0.5881, 0.2946, 0.2381], ["N", 0.9475, 0.3695, 0.4644], ["O", 0.7799, 0.5219, 0.7548], ["Mg", 0.4892, 0.4755, 0.7743], ["O", 0.3495, 0.9989, 0.5193], ["O", 0.3263, 0.6404, 0.3289], ["O", 0.1237, 0.3479, 0.0783], ["Mg", 0.673, 0.4414, 0.0123], ["Si", 0.0805, 0.7466, 0.562], ["Mg", 0.9126, 0.6282, 0.7038], ["O", 0.0584, 0.0755, 0.7047], ["O", 0.1257, 0.8808, 0.5247], ["N", 0.6441, 0.8584, 0.8292], ["Si", 0.0321, 0.0755, 0.0185], ["Mg", 0.4176, 0.4947, 0.0839], ["Si", 0.4252, 0.714, 0.3894], ["Si", 0.5611, 0.7981, 0.7306], ["Mg", 0.9801, 0.879, 0.3983], ["N", 0.4289, 0.3022, 0.6816], ["O", 0.1745, 0.3118, 0.8524], ["Mg", 0.6845, 0.024, 0.7672], ["Mg", 0.3932, 0.492, 0.3342], ["N", 0.6134, 0.9733, 0.444], ["O", 0.5439, 0.3837, 0.1039], ["O", 0.983, 0.953, 0.0581], ["N", 0.9419, 0.7732, 0.6042], ["N", 0.0701, 0.6528, 0.4503], ["Mg", 0.7957, 0.3513, 0.8318], ["O", 0.4412, 0.8674, 0.7009], ["Mg", 0.819, 0.5935, 0.9152], ["N", 0.855, 0.4288, 0.9903], ["Mg", 0.8144, 0.8283, 0.7812], ["Mg", 0.1632, 0.4642, 0.7491], ["Mg", 0.7638, 0.135, 0.9777], ["Si", 0.6191, 0.1039, 0.4993], ["O", 0.2004, 0.7798, 0.2002], ["O", 0.504, 0.184, 0.4731], ["Mg", 0.2065, 0.9902, 0.4248], ["O", 0.119, 0.3483, 0.3044], ["N", 0.9349, 0.1742, 0.9863], ["O", 0.392, 0.7532, 0.5187], ["Mg", 0.8161, 0.7577, 0.2078], ["O", 0.2469, 0.1427, 0.3595], ["O", 0.8462, 0.9851, 0.7425], ["O", 0.3868, 0.485, 0.9133], ["Mg", 0.9608, 0.9553, 0.6224], ["Mg", 0.1375, 0.6741, 0.0826], ["N", 0.3673, 0.3977, 0.4649], ["O", 0.1807, 0.7184, 0.6585], ["Mg", 0.1031, 0.1326, 0.2713], ["Mg", 0.3527, 0.6708, 0.6785], ["O", 0.0216, 0.5111, 0.6696], ["Si", 0.3287, 0.3877, 0.6042], ["O", 0.4088, 0.8905, 0.0349], ["Mg", 0.9687, 0.8035, 0.9879], ["O", 0.2989, 0.6256, 0.0536], ["Mg", 0.233, 0.2944, 0.4274], ["Si", 0.6313, 0.659, 0.1232], ["Mg", 0.9231, 0.5332, 0.1351], ["Mg", 0.1641, 0.6642, 0.3118], ["Mg", 0.1076, 0.72, 0.8211], ["N", 0.7587, 0.5636, 0.5199], ["O", 0.1348, 0.1038, 0.1129], ["O", 0.756, 0.3461, 0.6323], ["O", 0.8357, 0.7876, 0.3664], ["Mg", 0.9075, 0.1327, 0.7929], ["O", 0.4553, 0.8212, 0.3065], ["O", 0.1321, 0.0709, 0.9131], ["O", 0.7257, 0.6077, 0.2156], ["O", 0.6547, 0.7991, 0.1332], ["Mg", 0.8287, 0.0865, 0.3557], ["Mg", 0.6736, 0.5462, 0.361], ["O", 0.5228, 0.6614, 0.7248], ["Mg", 0.3326, 0.26, 0.82], ["Mg", 0.7729, 0.3362, 0.4572], ["Si", 0.9744, 0.3333, 0.3327], ["Mg", 0.4359, 0.0577, 0.0614], ["Si", 0.1685, 0.4201, 0.1861], ["O", 0.5304, 0.6224, 0.4065], ["Mg", 0.3686, 0.7561, 0.1569], ["O", 0.7297, 0.0151, 0.2283], ["Mg", 0.0821, 0.487, 0.5148], ["N", 0.5131, 0.1197, 0.217], ["O", 0.8853, 0.9886, 0.4777], ["N", 0.6137, 0.0591, 0.0152], ["O", 0.2115, 0.9107, 0.7774], ["O", 0.6698, 0.6093, 0.9995], ["O", 0.3753, 0.1946, 0.9723], ["O", 0.2691, 0.1242, 0.7363], ["N", 0.9222, 0.7155, 0.8519], ["O", 0.5817, 0.4732, 0.626], ["Mg", 0.5282, 0.2624, 0.988], ["Mg", 0.1168, 0.2399, 0.7066], ["Mg", 0.1192, 0.9126, 0.1578], ["O", 0.106, 0.5441, 0.191], ["Mg", 0.4045, 0.1328, 0.6184], ["Mg", 0.213, 0.223, 0.0082], ["O", 0.7411, 0.1816, 0.8205], ["Si", 0.7209, 0.484, 0.6327], ["Si", 0.2954, 0.5909, 0.919], ["O", 0.905, 0.4039, 0.236], ["N", 0.1859, 0.3481, 0.5939], ["O", 0.9433, 0.6997, 0.1167], ["O", 0.6308, 0.3856, 0.3716], ["O", 0.1625, 0.5627, 0.8851], ["Mg", 0.7541, 0.8772, 0.4949], ["Mg", 0.61, 0.2582, 0.7279], ["Mg", 0.5894, 0.6418, 0.5651], ["Mg", 0.5855, 0.8848, 0.9893]]}, "structure_after_r2scan": {"lattice_angstrom": [[11.164, -0.201, 0.063], [-0.201, 11.991, -0.019], [0.063, -0.019, 12.087]], "sites_fractional": [["O", 0.5802, 0.102, 0.6577], ["O", 0.3026, 0.6808, 0.8356], ["O", 0.9427, 0.188, 0.3005], ["Mg", 0.2727, 0.8861, 0.645], ["O", 0.6523, 0.7947, 0.6192], ["Mg", 0.0457, 0.3896, 0.9036], ["Mg", 0.9795, 0.3609, 0.6137], ["Si", 0.631, 0.1109, 0.1677], ["Si", 0.1745, 0.0287, 0.8062], ["O", 0.143, 0.7811, 0.9803], ["O", 0.7373, 0.1756, 0.4886], ["Mg", 0.8464, 0.7214, 0.4753], ["Mg", 0.6464, 0.8981, 0.3253], ["O", 0.6226, 0.3812, 0.8351], ["Mg", 0.5335, 0.3508, 0.5024], ["Mg", 0.4911, 0.8924, 0.546], ["O", 0.963, 0.292, 0.7622], ["Mg", 0.3009, 0.8252, 0.9217], ["O", 0.4944, 0.6434, 0.1329], ["Mg", 0.4005, 0.1937, 0.3619], ["Mg", 0.895, 0.288, 0.0796], ["O", 0.7267, 0.2226, 0.1285], ["O", 0.3356, 0.5115, 0.6485], ["O", 0.3172, 0.4095, 0.1875], ["O", 0.112, 0.9576, 0.3063], ["Mg", 0.6335, 0.322, 0.2242], ["N", 0.9625, 0.3682, 0.4419], ["O", 0.7768, 0.5456, 0.7374], ["Mg", 0.5052, 0.4798, 0.7555], ["O", 0.3519, 0.9907, 0.5431], ["O", 0.3238, 0.6296, 0.347], ["O", 0.1106, 0.3578, 0.0711], ["Mg", 0.6637, 0.4241, 0.9852], ["Si", 0.0675, 0.7654, 0.558], ["Mg", 0.9163, 0.6412, 0.6985], ["O", 0.0617, 0.0716, 0.7322], ["O", 0.1284, 0.8954, 0.542], ["N", 0.6426, 0.8603, 0.8351], ["Si", 0.0213, 0.0561, 0.0286], ["Mg", 0.4181, 0.5093, 0.0686], ["Si", 0.4418, 0.6982, 0.3881], ["Si", 0.5673, 0.7881, 0.7377], ["Mg", 0.9807, 0.8823, 0.3821], ["N", 0.4255, 0.305, 0.6832], ["O", 0.1818, 0.2929, 0.8703], ["Mg", 0.6713, 0.0234, 0.7719], ["Mg", 0.3842, 0.4802, 0.339], ["N", 0.6272, 0.9746, 0.4736], ["O", 0.5472, 0.4034, 0.1061], ["O", 0.9825, 0.9317, 0.0729], ["N", 0.9276, 0.7921, 0.6135], ["N", 0.0378, 0.7025, 0.4325], ["Mg", 0.8042, 0.3546, 0.8097], ["O", 0.4351, 0.8417, 0.7043], ["Mg", 0.8153, 0.589, 0.8965], ["N", 0.8609, 0.4283, 0.97], ["Mg", 0.8225, 0.8339, 0.7729], ["Mg", 0.1604, 0.5098, 0.6775], ["Mg", 0.7428, 0.138, 0.9814], ["Si", 0.6151, 0.104, 0.5193], ["O", 0.2201, 0.769, 0.1968], ["O", 0.5045, 0.1827, 0.4857], ["Mg", 0.2214, 0.9947, 0.4354], ["O", 0.1218, 0.3303, 0.2825], ["N", 0.9253, 0.1443, 0.9783], ["O", 0.4292, 0.7343, 0.518], ["Mg", 0.825, 0.7478, 0.2015], ["O", 0.2291, 0.1516, 0.3875], ["O", 0.8302, 0.99, 0.7101], ["O", 0.3843, 0.471, 0.888], ["Mg", 0.9837, 0.9713, 0.6189], ["Mg", 0.1384, 0.6629, 0.0935], ["N", 0.3602, 0.368, 0.4574], ["O", 0.1697, 0.7148, 0.6461], ["Mg", 0.1008, 0.1193, 0.2796], ["Mg", 0.3586, 0.6745, 0.6748], ["O", 0.0027, 0.5245, 0.6275], ["Si", 0.3259, 0.377, 0.6009], ["O", 0.408, 0.8865, 0.0353], ["Mg", 0.969, 0.7883, 0.9931], ["O", 0.2663, 0.5775, 0.0282], ["Mg", 0.1828, 0.3021, 0.4442], ["Si", 0.6377, 0.65, 0.1079], ["Mg", 0.8917, 0.5221, 0.1225], ["Mg", 0.163, 0.6699, 0.315], ["Mg", 0.1133, 0.733, 0.8212], ["N", 0.7826, 0.5684, 0.5032], ["O", 0.1175, 0.1067, 0.1221], ["O", 0.7827, 0.3628, 0.6248], ["O", 0.8073, 0.8125, 0.3465], ["Mg", 0.9037, 0.1347, 0.8006], ["O", 0.4841, 0.8049, 0.3122], ["O", 0.1393, 0.0463, 0.9355], ["O", 0.7283, 0.594, 0.2027], ["O", 0.6822, 0.7823, 0.1102], ["Mg", 0.8195, 0.0874, 0.3747], ["Mg", 0.6903, 0.5372, 0.3562], ["O", 0.5291, 0.6532, 0.7303], ["Mg", 0.3527, 0.296, 0.8507], ["Mg", 0.7854, 0.3261, 0.4642], ["Si", 0.9721, 0.3222, 0.3131], ["Mg", 0.433, 0.0575, 0.041], ["Si", 0.1684, 0.4161, 0.1799], ["O", 0.5392, 0.5995, 0.3949], ["Mg", 0.3933, 0.7777, 0.1656], ["O", 0.7066, 0.038, 0.2558], ["Mg", 0.9705, 0.5369, 0.4712], ["N", 0.5057, 0.1767, 0.2205], ["O", 0.9077, 0.9938, 0.475], ["N", 0.61, 0.0432, 0.0451], ["O", 0.2006, 0.897, 0.792], ["O", 0.6686, 0.5917, 0.9908], ["O", 0.3635, 0.2021, 0.9964], ["O", 0.2859, 0.1052, 0.7607], ["N", 0.9258, 0.7201, 0.8479], ["O", 0.593, 0.4791, 0.6045], ["Mg", 0.4251, 0.2843, 0.1202], ["Mg", 0.133, 0.235, 0.7324], ["Mg", 0.1357, 0.8995, 0.1558], ["O", 0.1209, 0.538, 0.2121], ["Mg", 0.3973, 0.1327, 0.6288], ["Mg", 0.1873, 0.2147, 0.0072], ["O", 0.7286, 0.176, 0.825], ["Si", 0.7397, 0.4921, 0.6179], ["Si", 0.2744, 0.5598, 0.8959], ["O", 0.9, 0.3872, 0.2174], ["N", 0.1745, 0.3419, 0.6104], ["O", 0.9534, 0.6809, 0.1175], ["O", 0.6517, 0.3788, 0.3737], ["O", 0.1441, 0.5251, 0.842], ["Mg", 0.7677, 0.923, 0.5607], ["Mg", 0.5973, 0.2523, 0.7394], ["Mg", 0.5835, 0.6414, 0.5619], ["Mg", 0.5993, 0.882, 0.9997]]}, "run_times": ["r²SCAN and HSE06 on the channel's crystal in our DFT code (4 atoms): 11 s on 16 vCPUs (Intel Xeon).", "melt, quench and vibrations of the glass with PET-MAD, 6 runs (134 atoms): 1,095 to 1,670 s each on 4 vCPUs (Intel Xeon).", "r²SCAN relaxation of the glass in our DFT code, 6 runs (134 atoms): 159 to 777 s each on 16 vCPUs (AMD EPYC, Intel Xeon).", "levels of the glass in our DFT code, once with HSE06 and twice with dielectric-dependent PBE0, 6 runs (134 atoms): 255 to 763 s each on 16 vCPUs (AMD EPYC, Intel Xeon).", "melt and quench of the insulator on the channel with PET-MAD, 10 runs (314 atoms): 781 to 4,268 s each on 16 vCPUs (AMD EPYC, Intel Xeon).", "r²SCAN relaxation of the stack in our DFT code, 10 runs (404 atoms): 307 to 988 s each on 16 vCPUs (AMD EPYC, Intel Xeon)."]}